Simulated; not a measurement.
{"formula": "SrGeS2", "space_group": "Pm", "property": "phonon spectrum", "method": {"name": "harmonic phonons by finite displacements in r²SCAN", "program": "The DFT code for the forces and phonopy 4.13 for the dynamical matrices, with our own scripts for the force constants, their interpolation and the sums", "known_error": "In our tests of r²SCAN on insulators without moments, the highest optical frequency at Γ, without any longitudinal shift, was typically 1.3% from the measured one (91 crystals) and the entropy at 298 K 1.2% (62), with nine in ten within about 6 and 4%, but one soft polar mode was 30% too low. Those tests had phonopy's usual interpolation, and not this one, which hasn't been tested against measurement. It's least sure for the softest sound waves, which it can make too stiff or too soft, and so for the displacements, above all in layers, chains or molecules."}, "notes": ["The force constants are from frozen waves at 10 distinct wavevectors, on a superlattice that is at least 11 Å across.", "The LO–TO splitting is from Born charges and ε∞ found by perturbation theory with r²SCAN.", "The optical frequencies at Γ are without the shift of the longitudinal modes.", "The sums over the modes are given whether or not the crystal survives to each temperature, and leave out anharmonicity and thermal expansion.", "An instability between the calculated wavevectors could be missed, as could a weak one to a uniform strain.", "The Debye temperature is that of a Debye spectrum with the same mean frequency, and can lie far from the usual one, which rests on the sound waves.", "Wavevectors q are in the reciprocal axes of the conventional cell."], "values": {"has_imaginary_modes": false, "highest_frequency_cm-1": 380, "optical_frequencies_at_gamma_cm-1": [92, 98, 125, 129, 196, 224, 226, 240, 347], "highest_longitudinal_frequency_at_gamma_cm-1": 379, "frequencies_at_zone_boundary_cm-1": {"q = (0, 0, 1/2)": [56, 66, 77, 79, 117, 121, 133, 195, 223, 228, 248, 380], "q = (1/2, 0, 1/2)": [67, 77, 94, 116, 126, 162, 178, 181, 211, 251, 265, 353], "q = (0, 1/2, 1/2)": [67, 94, 110, 114, 132, 169, 177, 210, 216, 228, 260, 355], "q = (1/2, 1/2, 0)": [68, 92, 95, 104, 131, 141, 178, 180, 205, 235, 245, 342], "q = (1/2, 0, 0)": [75, 83, 98, 100, 112, 161, 184, 187, 212, 249, 266, 340], "q = (0, 1/2, 0)": [86, 88, 106, 114, 121, 157, 189, 212, 226, 241, 255, 336], "q = (1/2, 1/2, 1/2)": [93, 103, 106, 110, 115, 134, 167, 167, 197, 238, 252, 354]}, "dispersion_cm-1": {"(ζ, 0, 0)": {"ζ = 0": [0, 0, 0, 95, 98, 125, 136, 197, 224, 236, 272, 347], "ζ = 1/8*": [27, 28, 42, 93, 100, 134, 135, 195, 223, 239, 273, 346], "ζ = 1/4*": [50, 51, 72, 96, 114, 133, 155, 193, 220, 243, 272, 343], "ζ = 3/8*": [68, 72, 89, 107, 110, 150, 175, 189, 214, 247, 268, 341], "ζ = 1/2": [75, 83, 98, 100, 112, 161, 184, 187, 212, 249, 266, 340]}, "(0, ζ, 0)": {"ζ = 0": [0, 0, 0, 92, 98, 129, 196, 209, 226, 240, 277, 347], "ζ = 1/8*": [30, 34, 46, 94, 103, 131, 193, 213, 227, 238, 273, 345], "ζ = 1/4*": [57, 63, 83, 98, 113, 140, 190, 217, 229, 234, 266, 342], "ζ = 3/8*": [77, 83, 101, 106, 122, 152, 188, 215, 227, 237, 260, 338], "ζ = 1/2": [86, 88, 106, 114, 121, 157, 189, 212, 226, 241, 255, 336]}, "(0, 0, ζ)": {"ζ = 0": [0, 0, 0, 92, 98, 125, 157, 202, 224, 228, 250, 379], "ζ = 1/8*": [18, 22, 38, 91, 96, 124, 155, 202, 224, 228, 249, 379], "ζ = 1/4*": [35, 42, 72, 88, 91, 123, 150, 199, 224, 228, 249, 379], "ζ = 3/8*": [49, 58, 81, 84, 101, 122, 142, 196, 223, 228, 248, 380], "ζ = 1/2": [56, 66, 77, 79, 117, 121, 133, 195, 223, 228, 248, 380]}}, "density_of_states": {"bin_width_cm-1": 20, "percent_of_modes": [0, 1, 3, 10, 12, 12, 8, 6, 6, 8, 5, 10, 9, 2, 0, 0, 0, 7, 1, 0]}, "mean_frequency_cm-1": 169, "mean_frequency_by_element_cm-1": {"Sr": 116, "Ge": 142, "S": 210}, "debye_temperature_of_the_mean_frequency_K": 325, "widest_gap_cm-1": 59, "branch_groups": [{"branches": 11, "range_cm-1": [0, 277], "kinetic_energy_percent": {"S": 48, "Sr": 27, "Ge": 25}}, {"branches": 1, "range_cm-1": [336, 380], "kinetic_energy_percent": {"S": 72, "Ge": 28}}], "zero_point_energy_meV_per_atom": 31.5, "vibrational_free_energy_meV_per_atom": {"50 K": 31, "100 K": 27, "200 K": 8, "298 K": -23, "600 K": -158, "1000 K": -397}, "vibrational_entropy_J_per_K_mol_atoms": {"50 K": 3.7, "100 K": 11.7, "200 K": 24.9, "298 K": 34.0, "600 K": 50.8, "1000 K": 63.4}, "isochoric_heat_capacity_J_per_K_mol_atoms": {"50 K": 7.6, "100 K": 15.7, "200 K": 21.7, "298 K": 23.3, "600 K": 24.5, "1000 K": 24.8}, "isochoric_specific_heat_at_298_K_J_per_g_K": 0.416, "mean_on_site_force_constant_N_per_m": {"Sr": 80, "Ge": 117, "S": 94}, "rms_displacement_along_one_axis_at_298_K_Å": {"Sr": 0.1, "Ge": 0.107, "S": 0.104}, "rms_displacement_along_one_axis_at_0_K_Å": {"Sr": 0.044, "Ge": 0.047, "S": 0.055}, "rms_displacement_by_axis_at_298_K_Å": {"Sr": {"a": 0.094, "b": 0.091, "c": 0.109}, "Ge": {"a": 0.116, "b": 0.112, "c": 0.097}, "S": {"a": 0.109, "b": 0.103, "c": 0.094}}}, "structure": {"cell": {"a": 4.174, "b": 4.06, "c": 5.79, "beta": 106.62}, "sites": [["Sr", "1a", 0, 0, 0], ["Ge", "1b", 0.369, 0.5, 0.4667], ["S", "1a", 0.7091, 0, 0.4406], ["S", "1b", 0.4555, 0.5, 0.873]], "relaxed_in": "r²SCAN", "starting_structure": "a calculated one from the Alexandria database"}, "ground_state": {"method": "r²SCAN", "program": "dft", "energy_above_hull_meV_per_atom": 68, "magnetic_order": "none"}, "notes_on_the_results": {"notes": ["For the interpolation, each force constant, apart from the dipoles' part, which is summed by Ewald's method, is shared among its pair's periodic images, with weights that fall as the seventh power of their distance, and the shares are then adjusted to meet Born and Huang's conditions of rotational invariance and zero stress. That leaves the modes at the superlattice's own wavevectors as they were calculated.", "The zone's boundary is listed only where a wave doubles the cell. The softest mode there has 45% of its kinetic energy on Sr, 28% on Ge and 27% on S, and moves the atoms mostly along a.", "The dispersion's lines are in the reciprocal axes of the conventional cell, and run from Γ up to the wave that doubles the primitive cell. A point with * is interpolated, which is least sure for the lowest branches, and can make a real mode imaginary, or an imaginary one real. At ζ = 0 the longitudinal modes have their shift for that direction.", "The remaining notes are on the crystal's structure and ground state.", "At its size, the gap in r²SCAN is typically 20 to 40% too narrow, by our tests, and can be under half the real one."]}, "run_times": {"this_property": ["r²SCAN single point, 65 runs: from 13 s (4 atoms, 288 k-points) to 37 s (8 atoms, 144 k-points) on 4 vCPUs (AMD EPYC), summing to 27 min.", "r²SCAN single point, 24 runs (16 atoms, 72 k-points): 12 to 16 s each on 16 vCPUs (AMD EPYC), summing to 5.7 min.", "r²SCAN DFPT permittivity and Born charges with their ground state (4 atoms, 240 k-points, 968-point k-mesh for the density and further k-points of its own for the field's response): 73 s on 16 vCPUs (AMD EPYC).", "phonopy, phonon spectrum and thermal properties from given force constants (4 atoms): 2 s on 4 vCPUs (AMD EPYC).", "phonopy, phonon spectrum and thermal properties from given force constants (4 atoms): 5 s on 1 vCPU (Intel Xeon).", "phonopy, phonon density of states from given force constants (4 atoms): 2 s on 1 vCPU (Intel Xeon).", "phonopy, phonon dispersion from given force constants (4 atoms): 1 s on 1 vCPU (Intel Xeon).", "Together these used 3.6 vCPU-hours."]}}